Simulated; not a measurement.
{"formula": "Mg3Pd3Zn2", "space_group": "Immm", "property": "Bader charges", "method": {"name": "r²SCAN, with Bader's analysis of the density", "program": "our DFT code", "known_error": "In our tests on over 100 crystals, our DFT code's and VASP's mean charges of an element differed by 0.01 e in the median, and by about 0.3 e at most, in perchlorates, where our DFT code's match a calculation with all the electrons."}, "notes": ["Sites are numbered by element in the order of the structure's list, and are given only where an element's atoms differ by 0.05 e or more.", "A Bader charge is not an oxidation state: in a salt it's usually smaller, and in an alloy it also counts how the atoms share the space.", "Our own script averages the atoms' charges, and gives any maximum of the density on a bond between two like atoms of a non-metal or metalloid to those atoms.", "Electrons between the atoms, as in an electride, count as an atom's unless the density has a maximum there."], "values": {"mean_charges_e": {"Mg": 1.58, "Pd": -1.51, "Zn": -0.09}, "charges_of_unlike_sites_e": {"Pd1": -1.72, "Pd2": -1.41}, "mean_basin_volumes_Å3": {"Mg": 5.6, "Pd": 25.0, "Zn": 15.6}}, "structure": {"cell": {"a": 3.521, "b": 4.123, "c": 16.914}, "sites": [["Mg", "2a", 0, 0, 0], ["Mg", "4j", 0.5, 0, 0.3754], ["Pd", "2c", 0.5, 0.5, 0], ["Pd", "4j", 0.5, 0, 0.133], ["Zn", "4i", 0, 0, 0.2487]], "relaxed_in": "r²SCAN", "starting_structure": "a calculated one from the Alexandria database"}, "ground_state": {"method": "r²SCAN", "program": "our DFT code", "energy_above_hull_meV_per_atom": 22, "magnetic_order": "none"}, "run_times": {"this_property": ["Our DFT code, r²SCAN single point with Bader charges (8 atoms, 720 k-points): 39 s on 4 vCPUs (AMD EPYC)."]}}